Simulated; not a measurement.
{"formula": "Ga2SbSe4", "space_group": "P4/nnc", "property": "point defect", "of": {"defect": "interstitial H"}, "method": {"name": "r²SCAN+rVV10 supercell at one k-point, searched from several starting structures in PBEsol, corrected for its size, and set against HSE06's band edges", "program": "VASP 6.6.1, with our DFT code for the band edges and the permittivity, and pydefect 0.10.1 for the correction", "known_error": "Hydrogen's levels were 0.07 eV from measured ones on average in eight semiconductors; formation energies were 0.5 eV off for Schottky and Frenkel pairs, nearly all in halides, and a like calculation of neutral oxygen vacancies was 0.8 eV off."}, "notes": ["Charges from +1 to −1 were calculated, in a supercell of 56 atoms whose images lie 10.8 Å apart. There, at one mean-value k-point, away from Γ, VASP relaxed eleven defect structures with PBEsol, and then, with r²SCAN+rVV10, the best at each charge that the defect held. A relaxation stops, often at its first step in the second functional, once it is predicted to gain under 4 meV more in the first or 8 meV in the second, and that gain is counted. One that runs out of steps may have up to 50 meV left. The size correction (after Kumagai and Oba) uses a static permittivity of 11 to 27 by axis.", "H₂ is taken as no richer than at 1000 K and 1 bar, and all else is at 0 K.", "Only its likeliest places were calculated, so a lower one may have been missed. Only the nearest neighbours are listed, so longer bonds may be left out. HSE06 often makes so wide a gap too narrow, by a few tenths of an eV or, in the widest, by over 2 eV, so levels may lie further from one edge or both than is given, and one just inside the true gap may be missed. The edges' error also passes into the formation energies of charged states, and of those with a shallow or localised carrier.", "The remaining notes are on the crystal's structure and ground state.", "The gap in r²SCAN+rVV10 is typically 20 to 30% too narrow, by our tests."], "caution": "Some of these results are doubtful; see the notes after them.", "structure": {"origin_choice": 2, "cell": {"a": 7.666, "c": 12.523}, "sites": [["Ga", "4c", 0.25, 0.75, 0.75], ["Ga", "4d", 0.25, 0.75, 0], ["Sb", "4e", 0.25, 0.25, 0.128], ["Se", "16k", 0.0746, 0.585, 0.126]], "relaxed_in": "r²SCAN+rVV10", "starting_structure": "a guess, made by putting other elements into another crystal's structure, and relaxing or resizing it with learned potentials"}, "values": {"host_band_gap_eV": 2.48, "stable_charges": [1, 0, -1], "transition_levels": [{"charges": "+1/0", "above_valence_band_eV": 1.07, "below_conduction_band_eV": 1.41}, {"charges": "0/-1", "above_valence_band_eV": 1.72, "below_conduction_band_eV": 0.76}], "formation_energy_with_fermi_level_at_valence_band_top_eV": {"+1": 0.43, "0": 1.51, "-1": 3.22}, "formation_energy_with_fermi_level_in_mid_gap_eV": 1.51, "growth_for_these_energies": {"favours_the_defect": "most", "chemical_potentials_from_elements_at_0_K_eV": {"H": -0.71}, "in_equilibrium_with": ["H₂ gas at 1000 K and 1 bar"]}, "unpaired_electrons": {"+1": 0, "0": 1, "-1": 0}, "capture_of_a_carrier": {"charge_before": 1, "captures": "electron", "zero_phonon_line_eV": 1.41, "relaxation_energy_eV": 1.21, "mean_phonon_energy_meV": null, "huang_rhys_factor": null, "classical_barrier_to_nonradiative_capture_eV": null, "emission_peak_if_radiative_eV": null, "emission_width_at_300_K_eV": null}}, "ground_state": {"method": "r²SCAN+rVV10", "program": "our DFT code", "energy_above_hull_meV_per_atom": 0, "magnetic_order": "none"}, "notes_on_the_results": {"notes": ["Aligned by the mean electrostatic potential, HSE06's valence-band top lies 0.20 eV below r²SCAN+rVV10's, and its conduction-band bottom 0.26 eV above r²SCAN+rVV10's, whose gap is 2.02 eV with the supercell's settings. These values leave out spin–orbit coupling, which narrows the ground state's gap by 0.07 eV. Unless it is said below, a deep level stays put while those edges move, so its depth changes by that edge's shift.", "At a charge of +1, it has 1 Se at 1.49 Å. At a charge of 0, with one unpaired electron and 57% of the atoms' spin on one Sb, it has 1 Sb at 1.74 Å. At a charge of −1, it has 1 Sb at 1.79 Å.", "At a charge of +1 the defect can capture an electron from the conduction-band bottom, which frees 1.41 eV. The atoms then rearrange, by 9.8 amu^½ Å in mass-weighted distance, and give 1.21 eV to phonons, so the emission peaks at 0.20 eV. Of that relaxation, 0.10 eV is the correction for the cell's size, mostly for the ions' polarisation beyond it. The motion and its forces are only those within the cell. An atom moves by 1.5 Å or more, so that distance is too long if a like site lies nearer. By the forces that set off that motion, the phonons' mean energy is 21 meV, and so the Huang–Rhys factor is 58. That makes the band 0.37 eV wide at half its height in the cold, and 0.60 eV at 300 K. The two states' parabolas cross 0.01 eV up, which is the classical barrier to capture without light. Any error in HSE06's gap passes into these energies. One pair of parabolas doesn't describe so long a move, so the phonons' energy, the Huang–Rhys factor and the barrier can't be trusted. By these energies so much of what the capture frees goes to phonons that it would hardly give light, so its peak and width are only for information. In our tests in GaN, this method's emission peaks were 0.15 to 0.9 eV too low."]}, "run_times": {"this_property": ["Our DFT code, r²SCAN single point (28 atoms, 18 k-points): 26 s on 4 vCPUs (Intel Xeon).", "Our DFT code, r²SCAN single point (28 atoms, 75 k-points): 8 s on 16 vCPUs (AMD EPYC).", "Our DFT code, r²SCAN single point with band energies (28 atoms, 18 k-points, bands at 24 k-points): 14 s on 16 vCPUs (AMD EPYC).", "Our DFT code, r²SCAN single point with band energies, 2 runs (28 atoms): 25 s (18 k-points, bands at 3 k-points) and 49 s (32 k-points, bands at 4 k-points) on 4 vCPUs (Intel Xeon).", "Our DFT code, HSE06 single point with band energies (28 atoms, 18 k-points, bands at 2 k-points): 3.5 min on 32 vCPUs (Intel Xeon).", "Our DFT code, r²SCAN DFPT Γ-point phonons, permittivity and Born charges with their ground state (28 atoms, 36 k-points, further k-points of its own for the field's response): 1.7 min on 16 vCPUs (AMD EPYC).", "pydefect, finite-size charge corrections, 12 runs: 2 to 3 s each on 4 vCPUs (AMD EPYC), summing to 33 s.", "Its runs, timed or not, include those on the perfect crystal, and any on an element, but not those behind its hull of competing phases."]}}